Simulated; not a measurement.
{"formula": "RbGa(HPO3)2", "space_group": "P6_3mc", "property": "effective masses", "method": {"name": "r²SCAN without spin–orbit coupling or phonons, as the bare bands' conductivity masses, averaged over each edge's carriers at 300 K", "program": "The DFT code and BoltzTraP2 26.3.1", "known_error": "In our tests against HSE06 with spin–orbit coupling, r²SCAN's mean masses were 8% off for the electrons of 12 semiconductors and 13% off for the holes of nine, which were mostly too light."}, "notes": ["A carrier's mass is the harmonic mean over directions.", "The distance to the next band is the least at one k-point, among the states within 0.1 eV of the edge.", "Values are capped at 50 mₑ. A heavier mass is only rough, and the interpolation's noise can make it far too light.", "The remaining notes are on the crystal's structure and ground state.", "The gap in r²SCAN is typically 20 to 30% too narrow, by our tests."], "structure": {"cell": {"a": 5.278, "c": 12.788}, "sites": [["Rb", "2b", "1/3", "2/3", 0], ["Ga", "2b", "1/3", "2/3", 0.2938], ["H", "2a", 0, 0, 0.2365], ["H", "2b", "1/3", "2/3", 0.5616], ["P", "2a", 0, 0, 0.3451], ["P", "2b", "1/3", "2/3", 0.6713], ["O", "6c", 0.159, 0.841, 0.3838], ["O", "6c", 0.4942, 0.5058, 0.7013]], "relaxed_in": "r²SCAN", "starting_structure": "a calculated one from the Open Quantum Materials Database"}, "values": {"electron_mass_mₑ": 0.58, "electron_masses_by_direction_mₑ": {"in the ab plane": 0.5, "along c": 0.91}, "electron_density_of_states_mass_mₑ": 0.59, "effective_density_of_conduction_states_at_300_K_per_cm3": 1.1e+19, "conduction_bottom_at": "Γ", "distance_to_the_next_conduction_band_eV": 0.18, "hole_mass_mₑ": 1.9, "hole_masses_by_direction_mₑ": {"in the ab plane": 1.2, "along c": "over 50"}, "hole_density_of_states_mass_mₑ": 3.7, "effective_density_of_valence_states_at_300_K_per_cm3": 1.8e+20, "valence_top_at": "Γ", "distance_to_the_next_valence_band_eV": 0.0}, "ground_state": {"method": "r²SCAN", "program": "dft", "energy_above_hull_meV_per_atom": 2, "magnetic_order": "none"}, "notes_on_the_results": {"notes": ["Holes, whose edge lies at Γ: 1.25 mₑ in the ab plane and 840 along c, with a harmonic mean of 1.87. Their density-of-states mass, with all bands and valleys, is 3.73 mₑ. At the edge's own wavevector, the next band lies 0.01 eV lower. Among the states within 0.1 eV of the edge, that vertical distance falls to zero."]}, "run_times": {"this_property": ["r²SCAN single point with band energies, 5 runs (24 atoms, 50 k-points): from 13 s (bands at 44 k-points) to 66 s (bands at 320 k-points) on 16 vCPUs (Intel Xeon), summing to 2.4 min.", "r²SCAN single point with band energies (24 atoms, 50 k-points, bands at 1 k-point): 31 s on 4 vCPUs (Intel Xeon).", "BoltzTraP2, band interpolation and Boltzmann transport (24 atoms, 6 bands, 87 irreducible k-points): 4 s on 4 vCPUs (AMD EPYC).", "Together these used 40 vCPU-minutes."]}}